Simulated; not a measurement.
{"formula": "BaSr4Ca3", "space_group": "P4/nmm", "property": "relaxed structure and formation energy", "method": {"name": "r²SCAN", "program": "dft", "known_error": "On alloys and other crystals with few anions or none in our tests, it missed measured formation enthalpies by 0.05 eV per atom and volumes by 1.5% on average. Its competing phases and elements may have used any of our builds. Put on one zero, their energies agreed within 0.13 meV per atom in nine of ten, but about one magnetic run in fifty ended in another state."}, "notes": ["A learned potential took the relaxation's first steps, and DFT finished it. No distortion of lower symmetry was looked for, except any that an order of spins or orbitals brings, so the crystal may be unstable against one.", "The hull is built from a list of measured and predicted phases of these elements, in the same method. Most of those were relaxed by a learned potential and then loosely by DFT, which in a few left the potential's cell as it was.", "The states at the Fermi level are averaged over about 0.1 eV.", "A label such as Sr1 counts that element's sites, in the structure's order.", "The formation energy is relative to bcc Ba, fcc Sr (ferromagnetic in r²SCAN, unlike the real metal; the moments lower that metal by about 8 meV per Sr atom) and fcc Ca."], "caution": "Some of these results are doubtful; see the notes after them.", "values": {"formation_energy_eV_per_atom": 0.011, "energy_above_hull_meV_per_atom": 22, "cohesive_energy_eV_per_atom": 1.92, "band_gap_eV": 0.0, "states_at_fermi_level_per_eV_per_atom": 0.56, "unenhanced_sommerfeld_coefficient_mJ_per_K2_per_mol_of_atoms": 1.31, "density_g_per_cm3": 2.42, "volume_Å3_per_atom": 52.22, "magnetic_order": "none", "kind_of_order_is_decided_in_this_method": false, "dimensions_of_bonding": 3, "is_polar": false, "nearest_neighbours_Å": {"Ba–Ca": 3.99, "Ca–Ca": 3.99, "Sr–Ca": 4.0, "Sr–Sr": 4.16}, "neighbours": {"Ba": "5 Ca (4 at 3.99 and 1 at 4.47 Å) and 8 Sr (4 at 4.17 and 4 at 4.68 Å)", "Sr1": "8 Sr (4 at 4.16 and 4 at 4.68 Å), 2 Ba at 4.17 Å and 2 Ca at 4.17 Å", "Sr2": "4 Ca at 4.00 Å, 5 Sr (4 at 4.16 and 1 at 4.49 Å) and 2 Ba at 4.68 Å", "Ca1": "4 Ca at 3.99 Å, 4 Sr at 4.17 Å and 1 Ba at 4.47 Å", "Ca2": "2 Ca at 3.99 Å, 2 Ba at 3.99 Å and 4 Sr at 4.00 Å"}, "lowest_mixture_of_other_formulas": [{"formula": "Sr2Ca", "space_group": "P-3m1", "share_of_atoms": 0.721, "formation_energy_eV_per_atom": -0.01, "structure_is_from": "our own calculations"}, {"formula": "Ba13Sr2", "space_group": "P-1", "share_of_atoms": 0.144, "formation_energy_eV_per_atom": -0.022, "structure_is_from": "Alexandria"}, {"formula": "Ca", "share_of_atoms": 0.135}], "energy_above_that_mixture_meV_per_atom": 22}, "structure": {"origin_choice": 2, "cell": {"a": 9.355, "c": 9.547}, "sites": [["Ba", "2c", 0.25, 0.25, 0.2657], ["Sr", "4d", 0, 0, 0], ["Sr", "4f", 0.75, 0.25, 0.265], ["Ca", "2c", 0.25, 0.25, 0.734], ["Ca", "4e", 0, 0, 0.5]], "relaxed_in": "r²SCAN", "before_relaxation": {"source": "a calculated one from the Alexandria database", "space_group": "Pmmn", "origin_choice": 2, "cell": {"a": 8.359, "b": 11.615, "c": 8.358}, "sites": [["Ba", "2a", 0.25, 0.25, 0.26], ["Sr", "2b", 0.25, 0.75, 0.2589], ["Sr", "2b", 0.25, 0.75, 0.7432], ["Sr", "4c", 0, 0, 0], ["Ca", "2a", 0.25, 0.25, 0.7435], ["Ca", "4d", 0, 0, 0.5]]}}, "notes_on_the_results": {"notes": ["The crystal's relaxation moved far from the starting structure.", "The crystal's relaxation began in space group Pmmn with 16 atoms in the primitive cell, and ended within 0.03 Å of the higher symmetry of space group P4/nmm.", "Another structure of this formula, one from Alexandria in space group Pmma, lies 10 meV per atom above the crystal.", "The magnetic order is undecided, since the runs disagree on how the lowest states rank. The values are for one of them. No moments are counted, by the atomic spheres and the net moment, but the run that gives its energy is spin-polarised, which the real crystal may not be. Its spin density's absolute value adds up to 0.43 μB per atom. Other results here may be for a state without spin. In the run that had moments, the largest on an atom was 0.29 μB.", "This is the lowest state, but for one that is told of below, found from six collinear starts. The list's distances and energies, per magnetic atom, are from rougher runs with fewer k-points, on the structure to which parallel spins first relaxed. With the two compared states relaxed and with the full k-points, none of them lies lower. The atoms that count as magnetic here are half of the Ba and 1/8 of the Sr.", "In the search of magnetic orders, one start lost its moments as it relaxed, and ended about 13 meV per atom below the ground state that is given, in another structure. So the crystal has a lower form.", "The final run of parallel spins lost their moments, which were too firm in the other runs for the k-points to explain that. So it probably went astray, unless those moments are under 0.5 μB, as weak ones can come and go. A state with moments probably lies lower."]}, "run_times": {"relaxation_and_ground_state": ["The learned potential PET-MAD, first guess at the structure, which DFT may not use (16 atoms): 10 s on 4 vCPUs (Intel Xeon).", "r²SCAN single point, 2 runs (16 atoms): 12 s (36 k-points, light settings) and 75 s (18 k-points, spin-polarised) on 4 vCPUs (AMD EPYC).", "r²SCAN single point, 9 runs (spin-polarised, light settings): from 18 s to 2.0 min (both of those: 16 atoms, 36 k-points) on 16 vCPUs, summing to 8.6 min.", "r²SCAN relaxation, 10 runs: from 13 s (16 atoms, 120 k-points, 2 steps) to 13 min (16 atoms, 72 k-points, spin-polarised, 24 steps) on 16 vCPUs, summing to 52 min.", "r²SCAN single point with band energies, 3 runs (16 atoms, bands at 84 k-points): from 32 s (54 k-points) to 3.6 min (120 k-points, spin-polarised) on 16 vCPUs (Intel Xeon), summing to 4.9 min.", "Together these used 18 vCPU-hours."]}}